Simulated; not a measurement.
{"formula": "Y4CoAu", "space_group": "P-1", "property": "magnetic ground state among collinear orders", "method": {"name": "r²SCAN", "program": "dft", "known_error": "On metals of V to Ni other than oxides and halides in our tests, it told rightly whether a magnet has a net moment or is an antiferromagnet in 82 of 96, made strong magnets' net moments 14% too large on average, and gave moments to 13 of 22 that have no magnetic order. Its competing phases and elements may have used any of our builds. Put on one zero, their energies agreed within 0.13 meV per atom in nine of ten, but about one magnetic run in fifty ended in another state."}, "notes": ["The moments are spins alone, and a site's is that within a sphere whose radius is about 0.4 of its atom's shortest bond.", "A label such as Y2 counts that element's sites, in the structure's order.", "The values with spin–orbit coupling rest on a further run, with no atom moved and the spins started along c. All the others leave it out.", "r²SCAN puts the magnetic metals Cr, Fe and Co too low in energy beside many of their compounds, so one that has been made can seem unstable, most of all where that element is among its competing phases.", "Plain r²SCAN's moments in the antiferromagnetic metals that we tested were about right where the measured ones are large, but 1 to 2 μB too high where those are about 2 μB or less. Plain r²SCAN also gives moments, small or large, to many metals that have no magnetic order."], "caution": "Some of these results are doubtful; see the notes after them.", "values": {"magnetic_order": "antiferromagnetic", "kind_of_order_is_decided_in_this_method": true, "net_moment_μB_per_formula_unit": 0.0, "site_moments_μB": {"Y2": [0.15, -0.15], "Y3": [0.16, -0.16], "Y4": [0.16, -0.16], "Y1": [0.15, -0.15], "Co": [1.14, -1.14]}, "with_spin_orbit": {"sizes_of_spin_moments_μB": {"Y": 0.15, "Co": 1.13}}, "without_it_on_the_same_k_points": {"sizes_of_spin_moments_μB": {"Y": 0.15, "Co": 1.14}}, "list_of_orders_from_another_structure_or_filling": [{"order": "spins opposed in none of the Co–Co pairs at 3.15 Å and all at 7.63 Å", "energy_meV_per_magnetic_atom": -2.1}, {"order": "parallel spins on Co", "energy_meV_per_magnetic_atom": 0}, {"order": "the ground state's order (spins opposed in none of the Co–Co pairs at 3.15 Å and half at 7.63 Å)", "energy_meV_per_magnetic_atom": 2.9}, {"order": "spins opposed in all of the Co–Co pairs at 3.15 Å and all at 7.63 Å", "energy_meV_per_magnetic_atom": 72}]}, "structure": {"cell": {"a": 6.274, "b": 7.37, "c": 7.765, "alpha": 109.77, "beta": 100.64, "gamma": 104.75}, "sites": [["Y", "2i", 0.017, 0.36, 0.2302], ["Y", "2i", 0.1851, 0.8546, 0.2735], ["Y", "2i", 0.3682, 0.1612, 0.9696], ["Y", "2i", 0.3823, 0.3821, 0.6547], ["Co", "2i", 0.2498, 0.5053, 1], ["Au", "2i", 0.3694, 0.783, 0.6244]], "relaxed_in": "r²SCAN", "starting_structure": "a calculated one from the Alexandria database"}, "ground_state": {"method": "r²SCAN", "program": "dft", "energy_above_hull_meV_per_atom": 68}, "notes_on_the_results": {"notes": ["By their coarse meshes of k-points, the list's energies can be several meV off.", "The runs in the list of orders had another structure, spin state or filling of the orbitals than the ground state, so their energies don't measure the coupling of its spins.", "The crystal's relaxation began in space group C2/c with 12 atoms in the primitive cell, and didn't keep that symmetry.", "Spins are parallel out to 6.27 Å, and opposed in all of the Co–Co pairs at 7.17 Å and in all at 7.31 Å. The spins form alternating (0 1 −1) layers, 6.2 Å apart.", "This is the lowest state found from ten collinear starts. The list's distances and energies, per Co, are from rougher runs with fewer k-points, on the structure to which parallel spins first relaxed. With the two compared states relaxed and with the full k-points, this state lies 9.4 meV per Co below the state whose large Co spins are parallel. The order that is lowest in the list was relaxed too, and ended clearly higher. The list leaves out further states, from +78 up.", "This order ends lower than in the list, after a relaxation that strains the crystal by up to 8.2% and shifts atoms by up to 0.20 Å.", "Parallel spins gain 33 meV per Co by a distortion that changes the crystal's symmetry, to which an opposed order led, and the comparison allows for that."]}}